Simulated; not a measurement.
{"fragment": "SiH3SiH2", "formula": "Si2H5", "covered_by": "F*, 10 in the cell, or 9.9 a nm²", "face": "Rh(111)", "about": "Part of a network of reactions for the thermal atomic layer deposition of Rh on itself. The slab was cut from the crystal at rev-vdW-DF2's lattice (a = 3.811 Å), and is 6.6 Å thick, with its lowest 50% of atoms held. In rev-vdW-DF2's tests of this slab with Cl, CO and an adatom, a finer k-mesh than the energies' moved an energy of adsorption by up to 0.01 eV (0.6%), a wider cell (where the site was the same) by 0.04 eV (2.1%), and more held layers by 0.06 eV (3.0%), where the percentages are of those energies' mean size. The clean slab has no moment in rev-vdW-DF2, but r²SCAN+rVV10 has a magnetic state that is 3 meV an atom lower, which isn't used.", "method": "Plane-wave PAW DFT in our DFT code. rev-vdW-DF2 made the structures and vibrations, from starts that learned potentials proposed, and r²SCAN+rVV10, optB88-vdW and RPBE are single points on those structures. optB88-vdW is close kin to rev-vdW-DF2, so their agreement shows little. RPBE has no dispersion, so it binds large fragments too weakly, to the slab and to each other. A star marks what is adsorbed. Energies are electronic, with no zero-point energy unless they say so. PET-MAD ran with D3 dispersion. The slab is Rh64, with its lowest 32 atoms held, in a cell of 1.01 nm² by 25 Å, with a dipole correction. Its k-mesh is 2×2 shifted for structures and 3×3 shifted for energies, which are extrapolated from a Gaussian smearing of 0.2 eV. Each energy had a search for lower electronic states. rev-vdW-DF2's also tested for a magnet, and the other methods have spin only where it found one. In a bond or a structure the slab's atoms are marked (s) and the layer's (l), and z is from the slab's highest atom under the layer alone. Atoms count as bonded within 1.22 times the sum of their covalent radii plus 0.1 Å, and hollows of different stacking aren't told apart. Wavenumbers are with the slab held still, so by the reduced mass the stretch of a bond to one of its atoms is too low, by up to about half where that atom is much the lighter. The layer is held still too, so the stretch of a heavy atom's bond to one of its light atoms can be several times too low. The layer's copies are spectators, and whatever the equation names is added to them. Every structure has that same count, which stay whole on the slab but are arranged anew, and its energy is taken against the layer alone, as its own search arranged it, which needn't be the lowest way. What is added can squeeze the spectators into the rest of a small cell, which can cost more than on a wide face at this coverage. Only a metal atom that is added, bare or in a complex, may bond to spectators, and not if one of its ligands is their like. Any other bond to one counts as another species, and so as another step. Whether such a layer would form, or last at a process's temperature, isn't tested here.", "the_layer_alone_in_rev-vdW-DF2": {"copies_by_their_bonds": {"F to 2 Rh": 4, "F to 1 Rh": 3, "F to 3 Rh": 3}}, "known_errors": ["Against 9 binding energies of H, O and small molecules on Ru, Rh and Ir, derived from measurements, the mean absolute error was 0.33 eV (29% of the mean size) in rev-vdW-DF2, 0.49 (43%) in r²SCAN+rVV10, 0.33 (29%) in optB88-vdW and 0.29 (25%) in RPBE. In rev-vdW-DF2, all of them were too strong. RPBE's error is mostly that of NH₃ and two alkanes, which it binds too weakly or not at all. In rev-vdW-DF2, 7 differences between them of over 0.2 eV (0.61 on average) were 25% off, and 100% had the right sign. So rev-vdW-DF2 missed our pass mark (0.2 eV and 25%, with differences under 50% off and 85% right in sign). Trends between faces are barely tested. No measured case had a halogen, a precursor or a large ligand, or was on Mo or a compound.", "That check is of clean faces. Among spectators only two values were checked, water's binding among O on Ru and CO's barrier to burning among O on Rh (with 0.44 of a layer, against the measured 0.5), and the mean absolute error was 0.18 eV (20% of the mean size) in rev-vdW-DF2, 0.33 (37%) in r²SCAN+rVV10, 0.18 (21%) in optB88-vdW and 0.27 (30%) in RPBE. These are too few for a pass.", "A lower arrangement may exist. A fragment that is no step's reactant has seldom had such a start.", "Of 161 random states and tops on covered faces, a search twice as long from another seed found one lower by over 0.1 eV for 29 (18%), by 1.12 eV at most, and only a higher one for 25. It found one for 1 of the 2 that had none.", "In 14 random cases with no spin in the narrower cells, VASP's r²SCAN+rVV10 gave the saddles' heights over their two ends within 0.008 eV of this program's on average (1.0% of their mean size), and 0.04 eV at worst."], "search": "The learned potential PET-MAD relaxed 56 starts, and then 64 changes to the lowest. Some were set aside, as it bonded to a spectator (25 starts); a spectator rose out of contact with the slab (16 starts); it broke up (1 start). Another learned potential relaxed the lowest again. DFT relaxed 5 of the proposed structures.", "reaction": "2 SiH4(g) → SiH3SiH2* + 1.5 H2(g)", "its_energy_eV": {"covered": {"rev-vdW-DF2": -2.3, "r²SCAN+rVV10": -2.55, "optB88-vdW": -2.14, "RPBE": -1.14, "range": "1.41 eV, 69% of their mean size (0.41 eV without RPBE)", "signs": "agree"}}, "in_rev-vdW-DF2": {"bonded": "Si to 3 Rh; H to 1 Rh (×2)", "bonds_to_the_slab_Å": {"Si1–Rh(s)": [2.33, 2.35, 2.38], "H2–Rh(s)": [1.65], "H3–Rh(s)": [1.65]}, "own_bonds_Å": {"Si1–H2": 1.83, "Si1–H3": 1.82, "Si1–Si4": 2.36, "Si4–H5": 1.49, "Si4–H6": 1.49, "Si4–H7": 1.48}, "bader_charge_e": 1.11, "bader_charges_e": {"Si1": 0.93, "H2": -0.2, "H3": -0.2, "Si4": 2.38, "H5": -0.61, "H6": -0.61, "H7": -0.58}, "work_function_eV": {"the_layer_alone": 7.8, "with_it": 6.53}, "wavenumbers_cm-1": "47 67 92 173 194 244 405 431 479 491 496 707 725 799 895 899 1727 1737 2177 2202 2224", "to_the_nearest_spectators_Å": ["H3–F(l) 2.56", "H2–F(l) 2.58", "Si1–F(l) 2.78"], "structure_Å": "Si1 0.00 0.00 1.76; H2 0.18 1.82 1.66; H3 1.69 -0.65 1.64; Si4 -0.52 -0.30 4.04; H5 -0.57 1.07 4.61; H6 0.61 -1.11 4.58; H7 -1.83 -1.00 4.07; Rh(s) 1.40 -0.73 0.02; Rh(s) 0.02 1.64 0.03; Rh(s) -1.35 -0.71 -0.01; F(l) 2.73 -2.98 1.91; F(l) -1.25 3.95 1.91; F(l) -0.17 -2.77 1.92"}, "notes": ["On the clean face it relaxed to SiHSiH* + 3 H*."], "run_times": ["a search for a fragment's layers with the learned potential PET-MAD (88 atoms): 1,709 s on 16 vCPUs (AMD EPYC).", "anneals by molecular dynamics, and relaxations with a learned potential, and not DFT (74 atoms): 104 s on one shared H100.", "relaxations with a learned potential, and not DFT, 2 runs (74 to 81 atoms): 1 s each on one shared H100.", "rev-vdW-DF2 relaxation of a slab in our DFT code, 9 runs (74 to 81 atoms): 43 to 197 s each on 16 vCPUs (AMD EPYC).", "rev-vdW-DF2 single point on a slab in our DFT code, with a search for lower electronic states, 4 runs (74 to 81 atoms): 21 to 682 s each on 16 vCPUs (AMD EPYC, Intel Xeon).", "a search for a fragment's poses with the learned potential PET-MAD (71 atoms): 243 s on 16 vCPUs (AMD EPYC).", "a search for a fragment's poses among spectators with the learned potential PET-MAD (81 atoms): 1,270 s on 16 vCPUs (Intel Xeon).", "r²SCAN+rVV10 single point on a slab in our DFT code, with a search for lower electronic states, 2 runs (74 to 81 atoms): 208 to 402 s each on 16 vCPUs (AMD EPYC, Intel Xeon).", "optB88-vdW single point on a slab in our DFT code, with a search for lower electronic states, 2 runs (74 to 81 atoms): 77 to 104 s each on 16 vCPUs (AMD EPYC, Intel Xeon).", "RPBE single point on a slab in our DFT code, with a search for lower electronic states, 2 runs (74 to 81 atoms): 64 to 83 s each on 16 vCPUs (AMD EPYC, Intel Xeon).", "rev-vdW-DF2 force constants of an adsorbate by finite differences in our DFT code, 2 runs (81 atoms): 237 to 398 s each on 16 vCPUs (AMD EPYC)."]}